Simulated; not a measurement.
{"formula": "(NO2)PF6", "space_group": "Cmmm", "property": "relaxed structure and formation energy", "method": {"name": "r²SCAN+rVV10", "program": "dft", "known_error": "On crystals of molecules or chains in our tests, it missed measured formation enthalpies by 0.07 eV per atom and volumes by 3% on average; but in 131 F-rich crystals, r²SCAN+rVV10, mostly without a U, made every volume smaller than the measured one, by 6% on average. Its competing phases and elements may have used any of our builds. Put on one zero, their energies agreed within 0.13 meV per atom in nine of ten, but about one magnetic run in fifty ended in another state."}, "notes": ["A learned potential took the relaxation's first steps, and DFT finished it. No distortion of lower symmetry was looked for, except any that an order of spins or orbitals brings, so the crystal may be unstable against one.", "The hull is built from a list of measured and predicted phases of these elements, in the same method. Most of those were relaxed by a learned potential and then loosely by DFT, which in a few left the potential's cell as it was.", "The cohesive energy is relative to free atoms, and not to free molecules.", "A label such as F1 counts that element's sites, in the structure's order.", "In a crystal of molecules, the gap in r²SCAN+rVV10 was typically 35 to 45% narrower than by G₀W₀ in our tests."], "structure": {"cell": {"a": 6.431, "b": 6.746, "c": 5.205}, "sites": [["P", "2a", 0, 0, 0], ["N", "2c", 0.5, 0, 0.5], ["O", "4j", 0, 0.3348, 0.5], ["F", "4i", 0, 0.238, 0], ["F", "8o", 0.1775, 0, 0.2214]], "relaxed_in": "r²SCAN+rVV10", "before_relaxation": {"source": "a calculated one, made by putting other elements into a structure from the Materials Project or the Crystallography Open Database and relaxing it with the learned potential PET-OMat", "space_group": "Cmmm", "cell": {"a": 6.638, "b": 7.614, "c": 5.298}, "sites": [["P", "2a", 0, 0, 0], ["N", "2c", 0.5, 0, 0.5], ["O", "4j", 0, 0.3504, 0.5], ["F", "4i", 0, 0.2142, 0], ["F", "8o", 0.1748, 0, 0.2198]]}}, "values": {"formation_energy_eV_per_atom": -1.992, "energy_above_hull_meV_per_atom": 8, "cohesive_energy_eV_per_atom": 3.93, "band_gap_eV": 3.77, "gap_is_direct": false, "least_direct_gap_eV": 3.83, "density_g_per_cm3": 2.81, "volume_Å3_per_atom": 11.29, "magnetic_order": "none", "dimensions_of_bonding": 0, "is_polar": false, "nearest_neighbours_Å": {"N–O": 1.11, "P–F": 1.61}, "neighbours": {"P": "6 F (2 at 1.61 and 4 at 1.62 Å)", "N": "2 O at 1.11 Å (180° apart)", "O": "1 N at 1.11 Å", "F1": "1 P at 1.61 Å", "F2": "1 P at 1.62 Å"}, "lowest_mixture_of_other_formulas": [{"formula": "(NO)(PF6)", "space_group": "R3", "share_of_atoms": 0.9, "formation_energy_eV_per_atom": -2.125, "structure_is_from": "our own calculations"}, {"formula": "O2", "space_group": "C2/m", "share_of_atoms": 0.1, "formation_energy_eV_per_atom": -0.068, "structure_is_from": "the Materials Project"}], "energy_above_that_mixture_meV_per_atom": -73}, "notes_on_the_results": {"notes": ["The strongest bonds, judged by their lengths, form separate PF₆ and NO₂ groups, and the shortest contact between those is N–F at 2.53 Å.", "The formation energy is relative to black P (measured enthalpies usually start from red P or else from white P, which lies higher), N₂ molecules, O₂ molecules and F₂ molecules.", "The crystal lies 8 meV per atom above another structure of this formula, one from OQMD in space group C2/m. That structure has a formation energy of −2.000 eV per atom and 11.4 Å³ per atom, and is listed with 10 atoms in its primitive cell. It is made of separate NO₂ and PF₆ groups with the same bonds as the crystal's. On its own mesh of k-points, that structure's gap is 4.2 eV in r²SCAN+rVV10.", "No moments survive from a start with parallel spins.", "The band gap is indirect, from the zone-boundary point k = (0, 0, 0.5) to the zone-boundary point k = (0, 1, 0.5). The least direct gap lies at the zone-boundary point k = (0, 1, 0). Here k is in the reciprocal axes of the conventional cell."]}, "run_times": {"relaxation_and_ground_state": ["r²SCAN+rVV10 single point (10 atoms, 96 k-points, spin-polarised): 5 s on 4 vCPUs (AMD EPYC).", "r²SCAN+rVV10 relaxation, 2 runs (10 atoms): 16 s (96 k-points, 11 steps) and 31 s (320 k-points, 2 steps) on 4 vCPUs.", "r²SCAN+rVV10 single point with band energies, 2 runs (10 atoms, 96 k-points): 5 s (bands at 109 k-points) and 8 s (bands at 26 k-points) on 4 vCPUs.", "Together these used 4.3 vCPU-minutes."]}}